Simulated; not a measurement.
{"property": "how strain changes a hop's barrier", "host": "quartz-type GeO2", "formula": "GeO2", "defect": "an interstitial Hf", "symbol": "Hf_i", "method": "Plane-wave PAW DFT, in a supercell of 126 sites with one k-point away from Γ, Gaussian smearing of 0.01 eV and no symmetry, at 0 K and without vibrations, dispersion or spin–orbit coupling. The starts are the lowest form and the highest saddle of the lowest path for long-range travel that a search with elastic bands had found in r²SCAN, without strain and with an older build. r²SCAN relaxed the atoms to 0.005 eV/Å without strain, and to 0.01 at each strain of the series. The saddle, to twice those forces, came from a minimum-mode search that tested its curvature and order once but not its ends, and was mostly followed by relaxations across that mode and our own Newton steps along it. HSE06 and PBEsol each moved the atoms again, without strain. Each method has its own lattice and elastic constants, and its cutoff's middle is 570 eV in r²SCAN, 510 eV in HSE06 and 510 eV in PBEsol. Each relaxed cell was searched for lower electronic states. A strained one starts from the unstrained structure and magnetic order, so another form may come lower under strain. Dipoles come from the stress less the perfect supercell's, averaged over the defect's own symmetry. Charged formation energies have Kumagai and Oba's correction, with r²SCAN's static permittivity and its slope in the strain. Their dipoles take the band edge's own slope, in place of the program's estimated offset. A barrier is a plain difference of energies.", "known_error": "This kind missed its check against measurements. The main methods missed five measured migration volumes, all small, by 93% of their mean size on average. Only one was in a host with a gap, germanium, where r²SCAN has the right sign but over twice the size. No saddle's anisotropy was checked. A migration volume can depend on the supercell's size, mostly in oxides and Ge. In r²SCAN a larger supercell changed 13 of 77 migration volumes by over 10% and 0.5 Å³, with a median of 19% among those. Ten of them were among the 32 in oxides, and two among the five in Ge.", "definitions": "Strain and stress are positive in tension. The conventional cell's a lies along x and its b in the plane of x and y, and tensors are listed as xx, yy, zz, yz, xz and xy. The elastic dipole is minus the formation energy's slope in the strain, with the atoms' chemical potentials fixed. The relaxation volume is that energy's slope in the pressure, where 1 Å³ is 6.24 meV/GPa. It's the crystal's change of volume at a fixed number of sites. An atom's listed neighbours are only its nearest, and may leave out bonds that are over about a tenth longer. A charged defect's values depend on where its electrons go, and have the Fermi level tied to the valence band's top unless they name the conduction band. Where a strain splits either edge, dipoles and slopes take its mean. The barrier is the saddle's energy over the lowest form's, which needn't lie beside it, and leaves out the defect's formation. The migration dipole is the saddle's less the mean over the lowest form's orientations, and a positive migration volume means that pressure raises the barrier. Under biaxial strain the crystal is a film on the named plane with a free face, and under uniaxial stress a bar along the named direction with free sides, both by linear elasticity. Slopes are for the printed orientation under each equivalent plane or direction. The series takes at each sign the one that lowers the energy most, as if the defect could turn, and does so for the form and the saddle separately, so it gives the easiest copy of this hop, which needn't be enough for long-range travel. The barrier's slopes hold only while a strain splits the lowest form's orientations by less than kT.", "notes": ["This charge needn't be the stable one at a given Fermi level.", "Without strain, one such path runs only along one line, or any equivalent one, and the search found none as low that spreads further.", "In r²SCAN the search for lower electronic states lowered the saddle by 0.56 eV, and the values are for that lower state."], "host_crystal": {"space_group": "P3_121", "a_b_c_Å": {"r²SCAN": [4.987, 4.987, 5.675], "HSE06": [5.066, 5.066, 5.698], "PBEsol": [4.989, 4.989, 5.691]}, "volume_per_atom_Å3": {"r²SCAN": 13.58, "HSE06": 14.07, "PBEsol": 13.63}, "bulk_modulus_GPa": {"r²SCAN": 40, "HSE06": 37, "PBEsol": 36}, "elastic_constants_in_r²SCAN_GPa": {"C11": 62, "C12": 24, "C13": 25, "C33": 111, "C44": 34, "C66": 19}, "band_gap_eV": {"r²SCAN": 4.22, "HSE06": 5.51, "PBEsol": 3.38}, "gap_under_pressure_meV_per_GPa": {"r²SCAN": 41.7, "HSE06": 56.0, "PBEsol": 31.1}}, "lowest_form": {"charge": 2, "net_spin_μB": 0, "structure_in_r²SCAN": {"point_group_within_0.1_Å": "1", "in_words": "One Hf lies between the sites, with 5 O at 1.88 to 2.28 Å. One O has 1 Ge at 1.76 Å and 1 Hf at 1.99 Å, and lies 0.66 Å from a site of O, which in the perfect crystal has 2 neighbours at a mean 1.75 Å. One Ge lies between the sites, with 1 O at 1.83 Å and 1 O at 2.15 Å. A site of Ge, which in the perfect crystal has 4 neighbours at a mean 1.75 Å, is empty, with 3 O at 1.74 to 1.79 Å and 1 O at 1.98 Å from its middle. In all, the count of empty sites is 1, and that of guests and atoms off their own sites 4. The host's other largest moves are O by 0.44 Å, O by 0.41 Å, O by 0.39 Å and O by 0.36 Å.", "nearest_atoms_Å": ["O 1.36 0.10 -0.09", "Hf 0.18 -1.50 0.28", "O -1.15 -0.11 0.75", "Ge -0.14 1.63 -0.19", "Ge -2.85 0.07 1.21", "O -0.42 1.19 -1.94", "O -0.67 -1.96 -1.33", "O -0.91 -2.66 1.72", "O 1.10 -3.58 0.49", "O 1.95 -0.97 2.21", "O 1.93 1.96 1.95"]}, "Bader_charges_and_volumes_in_r²SCAN": "Hf +2.69 e and 11.3 Å³; O -1.29 e and 13.9 Å³; Ge +1.39 e and 15.5 Å³; the perfect host's Ge +2.56 e and 7.6 Å³; the perfect host's O -1.28 e and 16.6 Å³", "elastic_dipole_eV": {"r²SCAN": [2.2, 8.5, 6.8, -3.2, -1.6, 1.8], "HSE06": [2.0, 6.4, 5.9, -2.3, -0.9, 2.3], "PBEsol": [2.1, 7.3, 6.5, -3.2, -1.6, 1.6]}, "relaxation_volume_Å3": {"r²SCAN": 22.4, "HSE06": 19.5, "PBEsol": 22.2}, "relaxation_volume_with_the_Fermi_level_at_the_conduction_band_Å3": {"r²SCAN": 35.7, "HSE06": 37.5, "PBEsol": 32.2}}, "saddle": {"charge": 2, "net_spin_μB": 0, "structure_in_r²SCAN": {"point_group_within_0.1_Å": "1", "in_words": "One Hf lies between the sites, with 3 O at 1.90 to 2.05 Å, 2 O at 2.25 to 2.27 Å and 1 O at 2.49 Å. One O has 1 Ge at 1.78 Å, 1 Ge at 1.99 Å and 1 Hf at 2.05 Å, and lies 0.47 Å from a site of O, which in the perfect crystal has 2 neighbours at a mean 1.75 Å. One Ge lies between the sites, with 1 O at 1.76 Å and 2 O at 1.95 to 1.99 Å. A site of Ge, which in the perfect crystal has 4 neighbours at a mean 1.75 Å, is empty, with 2 O at 1.58 to 1.65 Å and 2 O at 1.87 to 1.99 Å from its middle. A site of Ge, which in the perfect crystal has 4 neighbours at a mean 1.75 Å, is empty, with 4 O at 1.63 to 1.91 Å from its middle. In all, the count of empty sites is 2, and that of guests and atoms off their own sites 4. The host's other largest moves are O by 0.57 Å, O by 0.54 Å, O by 0.53 Å and O by 0.40 Å. The largest moments, in μB, are 0.24 on Ge and -0.23 on Ge.", "nearest_atoms_Å": ["O -0.64 -0.54 1.25", "Hf 0.42 -0.10 -0.45", "Ge 0.58 3.10 -0.91", "Ge -1.01 -2.49 1.09", "O -0.65 -2.08 -0.78", "O 1.76 1.69 -0.71", "O 0.56 -2.88 1.79", "O 0.12 3.15 -2.62", "O -0.59 2.11 0.07", "Ge -1.53 0.15 2.63", "O -0.27 0.31 -2.17", "O 1.99 -1.22 -0.36"]}, "Bader_charges_and_volumes_in_r²SCAN": "Hf +2.72 e and 11.3 Å³; O -1.32 e and 14.0 Å³; Ge +1.85 e and 12.8 Å³", "elastic_dipole_eV": {"r²SCAN": [6.8, 1.8, 12.2, -1.8, 0.0, -1.6], "HSE06": [6.6, 2.2, 10.7, -1.6, -0.3, -0.7], "PBEsol": [5.6, 0.3, 11.9, -1.7, 0.4, -1.3]}, "relaxation_volume_Å3": {"r²SCAN": 22.5, "HSE06": 24.2, "PBEsol": 19.8}, "relaxation_volume_with_the_Fermi_level_at_the_conduction_band_Å3": {"r²SCAN": 35.9, "HSE06": 42.2, "PBEsol": 29.7}}, "hop": {"largest_moves_between_its_ends": "Ge by (-0.2, -1.3, -0.7) Å, Hf by (0.0, -1.0, -0.1) Å and O by (0.0, 0.8, -0.2) Å", "barrier_eV": {"r²SCAN": 2.18, "HSE06": 2.52, "PBEsol": 1.89}, "migration_dipole_eV": {"r²SCAN": [1.5, -3.5, 5.4, -1.8, 0.0, -1.6], "HSE06": [2.4, -2.0, 4.8, -1.6, -0.3, -0.7], "PBEsol": [0.9, -4.4, 5.4, -1.7, 0.4, -1.3]}, "migration_volume_Å3": {"r²SCAN": 0.3, "HSE06": 4.7, "PBEsol": -2.3}, "slopes_of_the_barrier": {"meV_per_%_of_biaxial_strain": {"(0 0 1)": {"r²SCAN": 45, "HSE06": 18, "PBEsol": 59}}, "meV_per_%_of_strain_under_uniaxial_stress": {"[1 0 0]": {"r²SCAN": -18, "HSE06": -19, "PBEsol": -16}, "[1 1 0]": {"r²SCAN": 51, "HSE06": 28, "PBEsol": 53}, "[0 1 0]": {"r²SCAN": 13, "HSE06": 11, "PBEsol": 22}}}, "classical_rates_with_an_assumed_prefactor_of_1e13_per_s": {"at_400_°C": {"log10_of_hops_per_s": {"r²SCAN": -3.3, "HSE06": -5.9, "PBEsol": -1.1}, "factor_at_1_GPa_of_pressure": {"r²SCAN": 0.97, "HSE06": 0.6, "PBEsol": 1.3}, "range_of_the_methods_in_decades": 4.7}}}, "agreement_of_the_methods": "Each of the defect's volumes and slopes has 3 methods. Of the 9 that aren't close to zero, they differ on the sign of 1 (the migration volume), and their range is a median 30% of the largest size.", "series_in_r²SCAN": {"hydrostatic_pressure": {"volume_change_%": [-1.5, 0.0, 1.5], "pressure_GPa": [0.62, 0.0, -0.58], "lowest_form": {"mean_distance_from_Hf_to_its_3_nearest_O_Å": [1.961, 1.961, 1.961]}, "saddle": {"mean_distance_from_Hf_to_its_3_nearest_O_Å": [1.959, 1.96, 1.961]}, "barrier_eV": [2.173, 2.176, 2.17]}, "biaxial_strain_on_(0 0 1)": {"strain_%": [-2.0, -1.0, 0.0, 1.0, 2.0], "stress_GPa": [-1.6, -0.77, 0.0, 0.72, 1.4], "volume_change_per_unit_strain": 1.54, "lowest_form": {"mean_distance_from_Hf_to_its_3_nearest_O_Å": [1.957, 1.959, 1.961, 1.963, 1.965]}, "saddle": {"mean_distance_from_Hf_to_its_3_nearest_O_Å": [1.959, 1.96, 1.96, 1.961, 1.961]}, "barrier_eV": [2.053, 2.121, 2.176, 2.21, 2.228]}, "uniaxial_stress_along_[1 0 0]_unless_another_is_named": {"strain_%": [-1.0, 0.0, 1.0], "stress_GPa": [-0.51, 0.0, 0.51], "volume_change_per_unit_strain": 0.52, "lowest_form": {"direction": ["[1 0 0]", null, "[1 1 0]"], "mean_distance_from_Hf_to_its_3_nearest_O_Å": [1.962, 1.961, 1.963]}, "saddle": {"direction": ["[1 1 0]", null, "[1 0 0]"], "mean_distance_from_Hf_to_its_3_nearest_O_Å": [1.959, 1.96, 1.96]}, "barrier_eV": [2.16, 2.176, 2.2]}}, "run_times": ["r²SCAN relaxation and search for lower states of the perfect supercell, in the DFT code (126 atoms): 163 s on 8 vCPUs (AMD EPYC).", "r²SCAN relaxation and search for lower states, in the DFT code (127 atoms): 309 s on 8 vCPUs (AMD EPYC 9755).", "r²SCAN relaxations and searches for lower states under strain of the perfect supercell, in the DFT code, 4 runs (126 atoms): 293 to 510 s each on 8 vCPUs (AMD EPYC).", "r²SCAN relaxations and searches for lower states under strain, in the DFT code (127 atoms): 1,689 s on 8 vCPUs (AMD EPYC 9755).", "r²SCAN saddle search and search for lower states, in the DFT code (127 atoms): 4,764 s on 8 vCPUs (AMD EPYC 9755).", "r²SCAN saddle searches and searches for lower states under strain, in the DFT code (127 atoms): 11,987 s on 8 vCPUs (AMD EPYC).", "HSE06 relaxation and search for lower states of the perfect supercell, in the DFT code (126 atoms): 28 s on one H200.", "HSE06 relaxation and search for lower states, in the DFT code (127 atoms): 33 s on one H100.", "HSE06 saddle search and search for lower states, in the DFT code (127 atoms): 211 s on one H100.", "PBEsol relaxation and search for lower states of the perfect supercell, in the DFT code (126 atoms): 83 s on 8 vCPUs (AMD EPYC).", "PBEsol relaxation and search for lower states, in the DFT code (127 atoms): 124 s on 8 vCPUs (AMD EPYC 9755).", "PBEsol saddle search and search for lower states, in the DFT code (127 atoms): 853 s on 8 vCPUs (AMD EPYC 9755)."]}